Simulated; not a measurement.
{"formula": "Mg2Pd8P", "space_group": "P4/mmm", "property": "optical response and colour of a metal", "method": {"name": "r²SCAN", "program": "dft", "known_error": "In our tests on 21 metals, its reflectance near 633 nm missed the measured one by 4 percentage points in the median, but by 19 to 28 in copper, TiN and AuAl₂, and in an earlier test by 38 in VN."}, "notes": ["The spectrum is that of independent particles, without local fields or spin–orbit coupling. The free electrons' damping isn't calculated, but taken as 0.1 eV. The transitions between bands are smeared by 0.1 eV, and their lifetimes, which would smooth peaks and dips, are left out.", "A reflectance is a flat surface's at normal incidence, and the colour is that of its mirror reflection in daylight. They and ε are means over polarisations. The film is free-standing and has that mean ε, and the sunlight is AM1.5G. The sphere is far smaller than the wavelength, and a value for a range is a mean over photon energy.", "The lowest plasmon is taken as the first energy at which ε₁ rises through zero with an ε₂ under 2, or under 5 if that zero is sharp."], "values": {"unscreened_plasma_energy_of_free_electrons_eV": 4.5, "least_unscreened_plasma_energy_over_polarisations_eV": 4.27, "polarisation_of_plasmon_and_onset": "none, as they are those of the mean ε", "lowest_plasmon_eV": null, "interband_onset_eV": null, "reflectance_percent": {"450 nm": 55, "550 nm": 59, "633 nm": 62, "650 nm": 62}, "permittivity_at_633_nm": {"ε1": -7.0, "ε2": 23}, "interband_ε2": {"0.5 eV": 41, "0.75 eV": 38, "1 eV": 25, "1.25 eV": 28, "1.5 eV": 30, "2 eV": 21, "3 eV": 12, "5 eV": 5.0}, "plasmonic_quality_−ε1/ε2_at_633_nm": 0.31, "colour_CIELAB": {"L*": 82, "a*": 1, "b*": 4, "C*": 4}, "sunlight_absorbed_by_an_opaque_piece_percent": 38, "daylight_through_a_10_nm_film_percent": 23, "width_of_hyperbolic_range_eV": 0.0, "absorption_of_a_small_sphere_in_water_um2_per_um3": {"400 to 700 nm": 17, "700 to 1350 nm": 4.9}, "mean_interband_ε2_from_800_to_2500_nm": 32}, "structure": {"cell": {"a": 3.912, "c": 10.877}, "sites": [["Mg", "2g", 0, 0, 0.3155], ["Pd", "2e", 0, 0.5, 0.5], ["Pd", "2h", 0.5, 0.5, 0.3166], ["Pd", "4i", 0, 0.5, 0.1288], ["P", "1c", 0.5, 0.5, 0]], "relaxed_in": "r²SCAN", "starting_structure": "a calculated one, made by putting other elements into a structure from the Materials Project or the Crystallography Open Database and relaxing it with the learned potential PET-OMat"}, "ground_state": {"method": "r²SCAN", "program": "dft", "energy_above_hull_meV_per_atom": 6, "magnetic_order": "none"}, "notes_on_the_results": {"notes": ["The free electrons' plasma energy is 4.50 eV (4.6 across c and 4.3 along c). The mean ε₁ first rises through zero at 1.14 eV, but with an ε₂ of 26 that is too damped to count as a plasmon. The mean ε has no plasmon up to 24 eV.", "The mean ε₂ of the transitions between bands is already over 1 at 0.3 eV, the lowest energy that is looked at, so no onset is given.", "The absorption of a small sphere of it in water has no strong, clear peak between 0.5 and 5 eV, but rises to 90 μm² per μm³ by 5 eV. The sphere's plasmon needs ε₁ near −3.5 and a small ε₂.", "From 5.79 eV to 5.91 eV, ε₁ is negative for one polarisation and positive for another, and that is the widest of several such stretches. But to count as hyperbolic it has to be larger in size than ε₂ in both, and no such range is 0.05 eV wide. Within that stretch it comes nearest at 5.84 eV, where ε is −0.87 + 4.4i across c and 0.06 + 4.1i along c."]}, "run_times": {"this_property": ["r²SCAN single point with independent-particle optics (11 atoms, 384 k-points, 192-point k-mesh for the optics, 177 bands, k·p interpolation between the k-points): 1.9 min on 4 vCPUs (AMD EPYC)."]}}